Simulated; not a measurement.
{"formula": "BaNi2As2", "space_group": "I4/mmm", "property": "Raman spectrum", "method": {"name": "harmonic modes at Γ, from force constants by perturbation theory in r²SCAN", "program": "The DFT code, with our own scripts for the modes and their symmetries", "known_error": "In our tests on 8 metals, half of 23 measured Raman lines were met within 2.1%, but three were 13 to 15% off."}, "notes": ["Only a few kinds of bond are examined in naming a mode's motion, so it may also stretch others.", "The lines' areas aren't calculated.", "The k-points can move a metal's low modes far: in our tests a denser mesh raised one by half in one metal, and made a large imaginary one real in another."], "caution": "Some of these results are doubtful; see the notes after them.", "structure": {"cell": {"a": 4.098, "c": 11.97}, "sites": [["Ba", "2a", 0, 0, 0], ["Ni", "4d", 0, 0.5, 0.25], ["As", "4e", 0, 0, 0.3438]], "relaxed_in": "r²SCAN", "starting_structure": "a calculated one from the Materials Project"}, "values": {"lines_allowed_by_symmetry": 4, "strongest_line_cm-1": null, "strongest_line_percent_of_area": null, "strongest_line_efficiency_1e-9_per_cm_per_sr": null, "total_efficiency_1e-9_per_cm_per_sr": null, "lines": [{"frequency_cm-1": 35, "symmetry": "Eg", "kinetic_energy_and_motion": "Ni 57%, As 43%"}, {"frequency_cm-1": 169, "symmetry": "B1g", "kinetic_energy_and_motion": "Ni 100%"}, {"frequency_cm-1": 189, "symmetry": "A1g", "kinetic_energy_and_motion": "As 100%"}, {"frequency_cm-1": 239, "symmetry": "Eg", "kinetic_energy_and_motion": "As 57%, Ni 43%; stretches Ni–As"}], "optical_modes_by_where_symmetry_allows_them": {"Raman": "A1g + B1g + 2Eg", "infrared": "2A2u + 2Eu"}}, "ground_state": {"method": "r²SCAN", "program": "dft", "energy_above_hull_meV_per_atom": 0, "magnetic_order": "none"}, "notes_on_the_results": {"notes": ["In r²SCAN the crystal has no gap, so any laser would be in resonance.", "A separate calculation of its harmonic spectrum, by frozen waves, found no imaginary mode at its own wavevectors."]}, "run_times": {"this_property": ["r²SCAN DFPT Γ-point phonons with their ground state (5 atoms, 864 k-points): 2.4 min on 16 vCPUs (AMD EPYC)."]}}